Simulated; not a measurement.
{"material": "amorphous SiO₂/largely crystalline HfO₂ with an oxide layer of 50% Sc and 50% Zr", "family": "dipole layers between amorphous silica and largely crystalline hafnia", "design": {"dopant": "Sc", "codopant": "Zr", "share": 50}, "added_cations_1e14_per_cm2": {"Sc": 3.63, "Zr": 3.63}, "method": "Learned potentials made this structure. NEP89 quenched the two films, and PET-MAD relaxed them, and then, with every mass set to 25 u, melted the middle of the stack at 5000 K, held it at 3200 K for 4.5 ps, cooled it to 1400 K in 9 ps and then to 100 K, and relaxed it. r²SCAN at 500 eV (PAW, Γ point, dipole correction) then relaxed it for up to 12 steps, towards 0.12 eV/Å. Atoms tagged 0 stayed where the potentials put them, and those tagged 2 moved as one body. The undoped stacks' and crystalline oxides' values were calculated beforehand in the DFT code, with the same PAW files. A threshold shift is the vacuum step of a blank, which is the same stack with a layer of HfO₂, less this stack's.", "check_against_measurements": "This method missed its check: for six elements, differences between mean shifts were 0.32 V off, where 0.25 was allowed and predicting no change gives 0.44. That supports a large change's direction, and not its size. The other quantities are unchecked. Measured with Sc alone, in other stacks: −0.05 V for a whole film of its oxide, with fixed charge taken out (Adachi et al., ECS Transactions 11(4), 157, 2007). No measured shift was compared for Zr.", "limits": "There is no silicon channel, gate metal or fixed charge, and the layer was put at the interface by hand. The potentials have no explicit long-range electrostatics. PET-MAD's energies favour large dipoles more than r²SCAN's do, so it probably exaggerates differences between layers. The slab's free faces can set its gap. The melt's height is fixed by an assumed volume for each oxide, which the added thickness mostly repeats.", "note": "This is one small glass. Its step scatters from glass to glass by 0.6 to 1.2 V, depending on the layer, so only the mean of many is a prediction. A state's shares are as the DFT code divides it among the atoms, and another division would give other shares.", "zero_of_the_shifts": "The blank only adds HfO₂ to HfO₂, which should shift nothing, yet its vacuum step lies 0.26 ± 0.05 V from that of the stack with no layer, for an unknown cause. So the zero of these shifts is unsure by about that much, and those from the blank were mostly more negative than the measured ones. This layer's mean shift is negative from the blank and positive from the stack with no layer, so the calculation doesn't show which way it moves a threshold.", "threshold_shift_of_all_cells_V": {"mean": -0.01, "standard_error": 0.059, "cells": 127, "mean_from_the_stack_with_no_layer": 0.251}, "r2SCAN": {"vacuum_step_hafnia_less_silica_eV": -1.546, "slab_gap_eV": 4.14, "highest_filled_state_shares": {"O": 0.95, "Si": 0.0, "Hf": 0.05, "Sc": 0.0, "Zr": 0.0}, "lowest_empty_state_shares": {"O": 0.34, "Si": 0.0, "Hf": 0.19, "Sc": 0.05, "Zr": 0.42}, "threshold_shift_V": -0.278, "largest_force_left_eV_per_angstrom": 0.112, "dopants": {"Sc": {"effective_coordination_number": 4.78, "oxygen_bond_angstrom": 2.065, "share_of_its_oxygens_on_Si": 0.43, "share_of_its_oxygens_on_Hf": 0.67}, "Zr": {"effective_coordination_number": 4.97, "oxygen_bond_angstrom": 2.069, "share_of_its_oxygens_on_Si": 0.21, "share_of_its_oxygens_on_Hf": 0.68}}, "Si_O_Si_bridges": 42, "oxygens_on_one_Si": 12, "O_O_bonds": 0}, "structure_from_the_learned_potentials": {"cell_angstrom": [10.5, 10.5, 29.0], "elements": "O Si O O O O O O Si Si O O O Si O O O Si O O Si O O O Si Si O Si Si Si Si O O O O O O Si Si O Si O Si O O O O O Si Si O O O Si O O O Si O O Si O Si O O Si Si O O O O O Hf O O O Hf O O O O O O O O O Hf O Hf O O O O O O O Hf O O O O O Hf O Hf O O O Hf O Hf Hf Hf O O O Hf O Hf Hf O O O Hf Hf O Hf O Hf O O Hf O O O Hf O Hf Hf Hf O Hf O O Sc O O Sc O O O O Zr Zr Zr Sc Zr O O Sc O O O O O O", "tags": "1100001100011111010100011011000110001000100101011100010010010101011010002121112222112222121221221112211112122222121211112112212221221111121221111111111111111111111111", "positions_angstrom": [[0.135, 4.114, 12.124], [0.836, 1.058, 9.378], [7.84, 9.416, 5.746], [8.157, 5.403, 7.535], [1.144, 0.239, 5.992], [3.814, 4.537, 5.733], [6.023, 8.797, 10.392], [6.435, 0.909, 9.903], [5.002, 1.686, 6.268], [2.759, 5.348, 6.695], [5.724, 2.92, 5.522], [3.761, 0.648, 14.685], [5.921, 0.005, 13.315], [4.49, 0.681, 13.135], [7.828, 7.006, 10.57], [4.09, 1.401, 17.764], [7.448, 3.324, 9.043], [9.442, 5.079, 11.61], [1.737, 1.59, 8.114], [4.621, 2.242, 12.698], [8.158, 5.497, 5.907], [0.932, 2.723, 5.794], [3.029, 6.828, 6.114], [9.247, 4.809, 10.008], [9.019, 7.821, 11.394], [9.995, 9.21, 8.798], [9.808, 8.685, 10.292], [1.28, 3.041, 11.678], [6.322, 9.556, 6.312], [4.019, 7.942, 6.73], [8.679, 4.283, 8.585], [5.388, 6.065, 10.065], [9.984, 6.594, 11.842], [1.177, 5.092, 6.594], [6.14, 9.698, 7.929], [0.122, 8.522, 5.749], [1.521, 2.131, 12.969], [4.744, 5.787, 8.592], [5.435, 4.437, 5.976], [9.903, 0.354, 8.847], [6.273, 7.268, 10.794], [5.652, 0.36, 5.651], [0.051, 3.935, 6.372], [4.926, 4.779, 12.394], [9.838, 3.474, 7.767], [5.11, 3.169, 10.212], [8.956, 8.503, 7.785], [1.626, 10.443, 10.267], [3.015, 9.738, 10.725], [6.133, 2.368, 9.22], [4.578, 7.365, 8.166], [5.369, 8.294, 5.898], [9.338, 4.465, 5.418], [1.872, 10.136, 17.678], [8.583, 6.984, 5.507], [2.973, 9.179, 6.639], [0.619, 2.302, 10.385], [1.333, 9.26, 6.596], [5.412, 1.902, 7.813], [2.765, 3.643, 11.277], [9.041, 8.372, 6.163], [3.232, 9.541, 17.016], [1.845, 1.586, 6.495], [3.47, 10.468, 12.121], [5.596, 4.886, 7.539], [4.347, 3.447, 11.641], [5.674, 10.042, 9.427], [3.397, 1.702, 6.085], [2.985, 8.151, 11.0], [3.217, 5.222, 8.278], [0.969, 8.95, 8.153], [6.674, 5.241, 5.278], [6.456, 7.696, 23.296], [2.34, 5.653, 13.326], [10.412, 5.957, 23.669], [3.861, 2.523, 20.005], [5.289, 0.555, 16.355], [8.33, 9.526, 15.625], [2.354, 9.454, 23.716], [5.159, 9.445, 23.666], [2.672, 4.198, 21.892], [10.453, 4.209, 21.706], [1.507, 1.108, 16.993], [0.625, 9.165, 17.13], [2.354, 5.948, 23.71], [7.928, 0.699, 21.905], [6.454, 0.696, 23.292], [7.6, 9.45, 23.722], [10.497, 4.394, 19.343], [10.459, 0.7, 21.709], [0.196, 5.304, 15.538], [10.404, 2.461, 23.66], [2.678, 0.698, 21.901], [8.917, 7.484, 17.425], [5.209, 7.69, 21.708], [7.931, 7.703, 21.912], [4.934, 0.717, 19.496], [4.282, 4.19, 17.77], [5.738, 9.253, 15.665], [5.202, 4.195, 21.7], [2.348, 2.452, 23.711], [4.216, 9.373, 20.038], [7.846, 2.437, 18.263], [9.395, 9.542, 20.07], [2.504, 5.247, 15.146], [10.461, 7.714, 21.716], [6.388, 2.13, 19.609], [7.925, 4.204, 21.899], [3.792, 5.947, 22.183], [7.595, 2.45, 23.711], [9.043, 5.953, 22.196], [1.205, 4.202, 23.289], [2.513, 2.924, 17.846], [5.208, 0.692, 21.705], [8.962, 5.723, 20.134], [5.157, 5.941, 23.661], [5.238, 7.706, 19.55], [6.844, 6.974, 15.048], [9.201, 7.602, 19.471], [9.903, 0.095, 16.061], [5.153, 2.448, 23.658], [0.401, 6.621, 18.908], [5.908, 7.171, 12.41], [1.21, 7.703, 23.299], [1.205, 0.702, 23.294], [1.689, 10.342, 19.247], [3.794, 9.449, 22.188], [7.6, 5.946, 23.72], [9.038, 2.454, 22.186], [9.325, 3.832, 17.633], [10.41, 9.461, 23.68], [3.789, 2.449, 22.182], [6.808, 1.808, 16.643], [1.092, 2.575, 19.334], [6.0, 10.072, 18.079], [5.79, 5.194, 16.708], [9.145, 2.51, 19.998], [6.45, 4.197, 23.288], [10.441, 0.824, 19.627], [9.047, 9.453, 22.2], [2.679, 7.701, 21.904], [5.232, 4.013, 19.592], [2.383, 3.288, 15.777], [5.509, 6.994, 17.548], [1.735, 1.628, 14.769], [10.011, 2.031, 15.267], [6.799, 4.325, 18.33], [6.849, 8.828, 13.848], [8.117, 4.896, 12.61], [1.479, 4.628, 17.966], [8.381, 8.622, 12.615], [1.036, 10.145, 14.749], [2.649, 8.909, 15.133], [6.474, 5.467, 13.663], [9.342, 3.911, 15.625], [3.588, 6.814, 12.331], [7.061, 8.381, 16.965], [7.342, 4.44, 15.404], [9.268, 0.865, 17.89], [0.383, 6.878, 16.995], [4.461, 5.912, 20.011], [4.071, 10.199, 9.554], [3.715, 8.103, 13.801], [4.606, 5.198, 15.108], [2.145, 7.097, 15.955], [7.145, 7.984, 19.228]]}, "structure_after_r2SCAN": {"cell_angstrom": [10.5, 10.5, 29.0], "elements": "O Si O O O O O O Si Si O O O Si O O O Si O O Si O O O Si Si O Si Si Si Si O O O O O O Si Si O Si O Si O O O O O Si Si O O O Si O O O Si O O Si O Si O O Si Si O O O O O Hf O O O Hf O O O O O O O O O Hf O Hf O O O O O O O Hf O O O O O Hf O Hf O O O Hf O Hf Hf Hf O O O Hf O Hf Hf O O O Hf Hf O Hf O Hf O O Hf O O O Hf O Hf Hf Hf O Hf O O Sc O O Sc O O O O Zr Zr Zr Sc Zr O O Sc O O O O O O", "tags": "1100001100011111010100011011000110001000100101011100010010010101011010002121112222112222121221221112211112122222121211112112212221221111121221111111111111111111111111", "positions_angstrom": [[0.048, 4.053, 12.11], [0.819, 1.065, 9.357], [7.84, 9.416, 5.746], [8.157, 5.403, 7.535], [1.144, 0.239, 5.992], [3.814, 4.537, 5.733], [5.967, 8.835, 10.409], [6.389, 0.912, 9.913], [5.002, 1.686, 6.268], [2.759, 5.348, 6.695], [5.724, 2.92, 5.522], [3.498, 0.481, 14.492], [5.818, 0.183, 13.63], [4.374, 0.658, 13.066], [7.802, 7.046, 10.46], [3.976, 1.014, 17.326], [7.448, 3.324, 9.043], [9.385, 5.046, 11.587], [1.737, 1.59, 8.114], [4.467, 2.199, 12.575], [8.158, 5.497, 5.907], [0.932, 2.723, 5.794], [3.029, 6.828, 6.114], [9.257, 4.847, 9.976], [8.977, 7.812, 11.344], [9.995, 9.21, 8.798], [9.847, 8.655, 10.286], [1.192, 3.016, 11.575], [6.322, 9.556, 6.312], [4.019, 7.942, 6.73], [8.679, 4.283, 8.585], [5.375, 6.066, 10.049], [9.882, 6.569, 11.875], [1.177, 5.092, 6.594], [6.14, 9.698, 7.929], [0.122, 8.522, 5.749], [1.489, 2.016, 12.777], [4.744, 5.787, 8.592], [5.435, 4.437, 5.976], [9.903, 0.354, 8.847], [6.252, 7.291, 10.732], [5.652, 0.36, 5.651], [0.051, 3.935, 6.372], [4.79, 4.745, 12.224], [9.838, 3.474, 7.767], [5.057, 3.166, 10.126], [8.956, 8.503, 7.785], [1.638, 10.497, 10.279], [3.001, 9.665, 10.583], [6.131, 2.368, 9.2], [4.578, 7.365, 8.166], [5.369, 8.294, 5.898], [9.338, 4.465, 5.418], [1.609, 9.734, 17.388], [8.583, 6.984, 5.507], [2.973, 9.179, 6.639], [0.484, 2.326, 10.292], [1.333, 9.26, 6.596], [5.412, 1.902, 7.813], [2.661, 3.594, 11.094], [9.041, 8.372, 6.163], [2.955, 9.088, 16.798], [1.845, 1.586, 6.495], [3.662, 10.276, 11.955], [5.596, 4.886, 7.539], [4.224, 3.4, 11.507], [5.633, 10.053, 9.398], [3.397, 1.702, 6.085], [2.898, 8.074, 10.777], [3.217, 5.222, 8.278], [0.969, 8.95, 8.153], [6.674, 5.241, 5.278], [6.238, 7.236, 22.954], [2.232, 5.429, 13.082], [10.194, 5.498, 23.327], [3.622, 2.058, 19.628], [5.269, 0.313, 15.898], [7.987, 9.342, 15.353], [2.136, 8.994, 23.374], [4.941, 8.985, 23.324], [2.454, 3.738, 21.55], [10.235, 3.749, 21.364], [1.313, 0.727, 16.713], [0.313, 8.849, 16.812], [2.137, 5.488, 23.368], [7.71, 0.239, 21.563], [6.236, 0.237, 22.95], [7.382, 8.99, 23.38], [10.34, 3.995, 19.023], [10.241, 0.24, 21.367], [-0.021, 4.972, 15.289], [10.186, 2.001, 23.318], [2.46, 0.239, 21.559], [8.623, 7.196, 17.071], [4.991, 7.23, 21.365], [7.713, 7.243, 21.569], [4.742, 0.272, 19.067], [4.128, 3.735, 17.472], [5.38, 8.884, 15.405], [4.984, 3.735, 21.358], [2.13, 1.993, 23.369], [4.029, 8.935, 19.663], [7.667, 2.082, 17.991], [9.144, 9.096, 19.727], [2.34, 4.968, 14.887], [10.243, 7.255, 21.374], [6.16, 1.716, 19.277], [7.707, 3.745, 21.557], [3.575, 5.488, 21.841], [7.378, 1.99, 23.369], [8.825, 5.493, 21.853], [0.987, 3.742, 22.947], [2.336, 2.482, 17.598], [4.99, 0.232, 21.362], [8.777, 5.296, 19.798], [4.94, 5.481, 23.319], [4.959, 7.222, 19.231], [6.781, 6.864, 14.78], [8.917, 7.177, 19.118], [9.659, -0.208, 15.725], [4.935, 1.988, 23.316], [0.108, 6.247, 18.446], [5.865, 7.127, 12.315], [0.992, 7.243, 22.957], [0.987, 0.242, 22.952], [1.439, 9.92, 18.958], [3.576, 8.989, 21.846], [7.382, 5.486, 23.378], [8.82, 1.994, 21.844], [9.158, 3.464, 17.34], [10.192, 9.001, 23.338], [3.571, 1.989, 21.839], [6.722, 1.648, 16.28], [0.836, 2.123, 19.013], [5.947, 9.825, 17.686], [5.579, 4.745, 16.498], [8.912, 2.054, 19.703], [6.232, 3.738, 22.946], [10.197, 0.387, 19.3], [8.829, 8.994, 21.858], [2.461, 7.241, 21.562], [5.031, 3.545, 19.3], [2.149, 3.006, 15.56], [5.276, 6.572, 17.234], [1.513, 1.357, 14.551], [9.822, 1.717, 14.966], [6.632, 3.976, 18.13], [6.696, 8.728, 13.698], [8.022, 4.8, 12.486], [1.445, 4.234, 17.876], [8.294, 8.65, 12.513], [0.837, 9.837, 14.456], [2.484, 8.639, 14.863], [6.353, 5.36, 13.505], [9.13, 3.587, 15.333], [3.454, 6.633, 12.062], [6.768, 8.044, 16.688], [7.158, 4.247, 15.164], [9.06, 0.513, 17.558], [0.072, 6.666, 16.579], [4.189, 5.439, 19.694], [4.025, 10.161, 9.402], [3.565, 7.886, 13.514], [4.436, 4.954, 14.884], [1.887, 6.818, 15.6], [6.854, 7.576, 18.925]]}, "run_times": ["melt and quench of 2 cells with the learned potential PET-MAD, 64 runs (166 atoms): 2,042 to 5,586 s each on 4 vCPUs (AMD EPYC, Intel Xeon).", "r²SCAN relaxation, 128 runs (166 atoms): 121 to 901 s each on 16 vCPUs (AMD EPYC, Intel Xeon).", "HSE06 single point, 4 runs (166 atoms): 577 to 1,641 s each on 16 vCPUs (AMD EPYC, Intel Xeon)."]}